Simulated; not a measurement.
{"formula": "Ca4GeBi", "space_group": "C2/c", "property": "magnetic ordering temperature, exchange couplings and magnons", "method": {"name": "r²SCAN linear response, with a classical Monte Carlo", "program": "The DFT code and UppASD 6.0.2"}, "notes": ["The spins are turned slightly, with all the electrons free to relax, and the energy is mapped on E = −Σ J e·e over pairs of unit vectors, so a positive J favours parallel spins.", "The response is on a k-mesh of 280 points, with 132 empty bands and a smearing of 0.1 eV.", "The model leaves out anisotropy, which can hold a collinear order against a small gain.", "The Curie–Weiss temperature is much rougher than an ordering temperature, and can have the wrong sign where couplings compete.", "A coupling's neighbours are the number of such pairs that an atom of its first site has, on average.", "An element's sites are numbered as they come in the structure.", "The values leave out spin–orbit coupling."], "caution": "Some of these results are doubtful; see the notes after them.", "structure": {"cell": {"a": 9.634, "b": 13.833, "c": 6.85, "beta": 121.75}, "sites": [["Ca", "8f", 0.1146, 0.1733, 0.0937], ["Ca", "8f", 0.2107, 0.4363, 0.2897], ["Ge", "4e", 0, 0.9988, 0.25], ["Bi", "4e", 0, 0.6362, 0.25]], "relaxed_in": "r²SCAN", "starting_structure": "a calculated one from the Alexandria database"}, "values": {"curie_temperature_K": null, "mean_field_temperature_K": null, "curie_weiss_temperature_K": 15, "model_keeps_the_order": false, "magnon_bandwidth_meV": null, "mean_spins_with_what_they_induce_μB": {"Ca1": 0.15, "Bi": 0.08}, "chief_couplings": [{"pair": "Ca1–Bi", "distance_Å": 3.32, "neighbours": 1, "J_meV": -0.08}, {"pair": "Ca1–Bi", "distance_Å": 3.32, "neighbours": 1, "J_meV": -0.03}, {"pair": "Ca1–Bi", "distance_Å": 5.8, "neighbours": 1, "J_meV": 0.33}, {"pair": "Ca1–Ca1", "distance_Å": 3.8, "neighbours": 1, "J_meV": 0.66}, {"pair": "Ca1–Ca1", "distance_Å": 4.01, "neighbours": 1, "J_meV": 0.08}, {"pair": "Ca1–Ca1", "distance_Å": 4.06, "neighbours": 1, "J_meV": 0.16}, {"pair": "Ca1–Ca1", "distance_Å": 4.7, "neighbours": 2, "J_meV": 0.23}, {"pair": "Ca1–Ca1", "distance_Å": 5.2, "neighbours": 1, "J_meV": 0.39}, {"pair": "Ca1–Ca1", "distance_Å": 7.54, "neighbours": 2, "J_meV": 0.18}, {"pair": "Ca1–Ca1", "distance_Å": 8.1, "neighbours": 1, "J_meV": 0.26}, {"pair": "Ca1–Ca1", "distance_Å": 8.1, "neighbours": 1, "J_meV": 0.02}]}, "ground_state": {"method": "r²SCAN", "program": "dft", "energy_above_hull_meV_per_atom": 98, "magnetic_order": "ferromagnetic"}, "notes_on_the_results": {"notes": ["No d or f shell in it has a moment of over 0.25 μB, so the model takes the atoms with the largest moments for its spins. Such moments needn't act as rigid spins, so its temperatures may be far off.", "In this calculation it is a metal.", "All of one atom's couplings add up to: Ca1 +4.25, Bi +2.41 meV. The model fades them out between 7 and 14 Å, and each sum is of the faded ones, though the chief couplings are given whole. Couplings that aren't listed change these sums markedly.", "Cooled in UppASD, the model ends in another collinear order, 0.26 meV per spin below this order. That gain is 12.5% of the cooled state's energy. In that state the Ca1–Ca1 pairs at 5.15 Å that are parallel in this order have a mean cosine of −1.00, and the Ca1–Ca1 pairs at 8.10 Å that are parallel in this order have a mean cosine of 0.00.", "In a classical Monte Carlo (UppASD) the cooled state orders at 14 K, against 17 K in mean field. Since that state isn't the collinear order that was calculated, neither of its temperatures is given as a value. Couplings from small turns may not hold so far from the calculated order, so they suggest only that turning some spins would lower it. Moments this small change their size as they turn, which the model leaves out, so the temperatures may be wrong by a factor of two or more.", "The remaining notes are on the crystal's structure and ground state.", "DFT often gives a metal weak moments that the real one lacks, so this one's may not be real."]}, "run_times": {"this_property": ["r²SCAN single point (12 atoms, 40 k-points, spin-polarised, light settings): 29 s on 4 vCPUs (AMD EPYC).", "r²SCAN single point with exchange couplings (12 atoms, 280 k-points, spin-polarised): 84 min on 16 vCPUs (AMD EPYC).", "UppASD, classical Heisenberg Monte Carlo temperature scan with the model's ground state (6 spins and 540 couplings per cell, supercells of some thousands of spins): 37 s on 16 vCPUs (Intel Xeon).", "Together these used 23 vCPU-hours."]}}